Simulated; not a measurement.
{"formula": "WMoS4", "space_group": "P-6m2", "property": "point defect", "of": {"defect": "interstitial S"}, "method": {"name": "HSE06 supercell at one k-point, with the atoms held where r²SCAN+rVV10 left them after a search in PBEsol, and corrected for its size", "program": "VASP 6.6.1, with our DFT code for the band gap and the permittivities, and pydefect 0.10.1 for the correction", "known_error": "This sort of defect wasn't checked systematically, but donors' levels deeper than 0.1 eV were 0.3 eV from measured ones on average, and anion vacancies' 0.5 eV."}, "notes": ["Charges from 0 to −2 were calculated, in a supercell of 54 atoms whose images lie 9.5 Å apart. There, at one mean-value k-point, away from Γ, VASP relaxed nine defect structures with PBEsol, and then, with r²SCAN+rVV10, the best at each charge that the defect held. A relaxation stops, often at its first step in the second functional, once it is predicted to gain under 4 meV more in the first or 8 meV in the second, and that gain is counted. One that runs out of steps may have up to 50 meV left. The size correction (after Kumagai and Oba) uses a static permittivity of 5.6 to 14.1 by axis.", "Only its likeliest places were calculated, so a lower one may have been missed. Only the nearest neighbours are listed, so longer bonds may be left out."], "caution": "Some of these results are doubtful; see the notes after them.", "values": {"host_band_gap_eV": 1.37, "stable_charges": [0], "further_charges_may_be_stable": true, "transition_levels": []}, "structure": {"cell": {"a": 3.171, "c": 12.464}, "sites": [["W", "1a", 0, 0, 0], ["Mo", "1d", "1/3", "2/3", 0.5], ["S", "2g", 0, 0, 0.3751], ["S", "2h", "1/3", "2/3", 0.1253]], "relaxed_in": "r²SCAN+rVV10", "starting_structure": "a calculated one from the Alexandria database"}, "ground_state": {"method": "r²SCAN+rVV10", "program": "our DFT code", "energy_above_hull_meV_per_atom": 0, "magnetic_order": "none"}, "notes_on_the_results": {"notes": ["VASP then ran HSE06 on four of the defect's structures and on the perfect cell, with the atoms held. Those are the states that were stable in r²SCAN or might become so, and the hybrid hasn't tested any other charge. The valence-band top is the perfect cell's highest level, moved by r²SCAN's step from its k-point to the true top, and the gap of 1.4 eV is HSE06's by our DFT code. These values leave out spin–orbit coupling, which narrows the ground state's gap by 0.02 eV.", "The defect is neutral at every Fermi level, with no level found in the gap. No positive state was found to be stable in the gap. No negative state was found to be stable in the gap (though the crossing (0/−1) lies only 0.39 eV inside the conduction band).", "Counting from the valence-band top, the study from r²SCAN+rVV10's energies, in the same gap, has no level in the gap.", "At a charge of 0, it has 2 S at 2.00 to 2.24 Å.", "At a charge of −1, HSE06 leaves a force of 0.9 eV/Å, net of any in the perfect cell, on an atom of a localised state that misses being stable by 0.39 eV, so that state might gain up to some tenths of an eV by relaxing.", "At a charge of 0 at least one starting structure didn't settle, or rearranged the whole cell, and is left out. No run was made at a positive charge, since the search stops where PBEsol shows no level of the defect's own for more holes, so such a state isn't ruled out.", "The remaining notes are on the crystal's structure and ground state.", "The crystal's relaxation began in space group P3m1 with 6 atoms in the primitive cell, and ended within 0.03 Å of the higher symmetry of space group P-6m2.", "At its size, the gap in r²SCAN+rVV10 is typically 20 to 40% too narrow, by our tests, and can be under half the real one."]}, "run_times": {"this_property": ["Our DFT code, r²SCAN single point, 2 runs (6 atoms): 5 s (98 k-points) and 8 s (432 k-points) on 4 vCPUs (AMD EPYC).", "Our DFT code, r²SCAN single point with band energies, 3 runs (6 atoms, 225 k-points): from 5 s (bands at 17 k-points) to 13 s (bands at 179 k-points) on 4 vCPUs (AMD EPYC), summing to 24 s.", "Our DFT code, HSE06 single point with band energies (6 atoms, 225 k-points, bands at 1 k-point): 37 s on 16 vCPUs (AMD EPYC).", "Our DFT code, HSE06 single point (6 atoms, 225 k-points): 27 s on 16 vCPUs (AMD EPYC).", "Our DFT code, r²SCAN DFPT Γ-point phonons, permittivity and Born charges with their ground state (6 atoms, 225 k-points, 4,704-point non-uniform k-mesh for the field's response in a reduced basis): 7.6 min on 16 vCPUs (AMD EPYC).", "pydefect, finite-size charge corrections, 18 runs: 2 to 7 s each on 4 vCPUs (AMD EPYC), summing to 67 s.", "Its runs, timed or not, include those on the perfect crystal, and the semilocal search for the defect's structures."]}}